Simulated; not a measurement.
{"series": "Ions by the loss of I from SnBr₃₋ₙIₙ, in the gas", "what_changes": "the number of Br ligands that I replaces, n", "about": "These values are gathered from the members' own records, and the series may have further members that aren't given here. A pair of members is compared in the methods that have both. The methods disagree on it if two put it in opposite orders, each by more than any stated margin, and it's otherwise too close to tell if one is within that margin. Signs are counted likewise. A percentage is null where the mean size is within the margin. Agreement between methods doesn't show that they're right.", "quantities": [{"quantity": "the threshold at 0 K of dissociative attachment, with the electron on what is lost, in eV", "methods_and_checks": ["A threshold is the least energy that an electron has to bring for the parts at rest, with no barrier or resonance calculated, and a negative one means that the step gives out energy. Single points in PySCF, in a triple-zeta basis with diffuse functions (quadruple zeta for CCSD(T)), on ωB97X-D3(BJ) structures, with a shared spin–orbit shift and, unless the value is vertical, zero-point energy. A member may never have been made. Each ion has the lowest form that any start reached. Other isomers weren't searched for, and may lie lower. Thresholds of attachment aren't checked against measurements."], "members": [{"member": "e⁻ + SnBr2I → SnBr2 + I⁻", "ωB97M-V": -2.13, "PBE0-D3(BJ)": -1.97, "r²SCAN-D4": -1.97, "B2GP-PLYP-D3(BJ)": -2.05, "CCSD(T)": -2.16}, {"member": "e⁻ + SnBrI2 → SnBrI + I⁻", "ωB97M-V": -2.04, "PBE0-D3(BJ)": -1.89, "r²SCAN-D4": -1.89, "B2GP-PLYP-D3(BJ)": -1.96, "CCSD(T)": -2.07}, {"member": "e⁻ + SnI3 → SnI2 + I⁻", "ωB97M-V": -1.97, "PBE0-D3(BJ)": -1.82, "r²SCAN-D4": -1.83, "B2GP-PLYP-D3(BJ)": -1.88, "CCSD(T)": -1.99}], "agreement": {"margin": 0.05, "all methods": {"on_each_member's_sign": {"agree": 3, "disagree": 0}, "on_each_pair's_order": {"agree": 3, "disagree": 0}}, "PBE0-D3(BJ) against ωB97M-V": {"on_each_member's_sign": {"agree": 3, "disagree": 0}, "on_each_pair's_order": {"agree": 3, "disagree": 0}, "mean_difference": 0.153, "mean_absolute_difference_as_percent_of_the_mean_size": 7.5, "mean_absolute_difference_in_changes_between_members_as_percent_of_their_mean_size": 6.3}, "r²SCAN-D4 against ωB97M-V": {"on_each_member's_sign": {"agree": 3, "disagree": 0}, "on_each_pair's_order": {"agree": 3, "disagree": 0}, "mean_difference": 0.15, "mean_absolute_difference_as_percent_of_the_mean_size": 7.3, "mean_absolute_difference_in_changes_between_members_as_percent_of_their_mean_size": 12.5}, "B2GP-PLYP-D3(BJ) against ωB97M-V": {"on_each_member's_sign": {"agree": 3, "disagree": 0}, "on_each_pair's_order": {"agree": 3, "disagree": 0}, "mean_difference": 0.0833, "mean_absolute_difference_as_percent_of_the_mean_size": 4.1, "mean_absolute_difference_in_changes_between_members_as_percent_of_their_mean_size": 6.3}, "CCSD(T) against ωB97M-V": {"on_each_member's_sign": {"agree": 3, "disagree": 0}, "on_each_pair's_order": {"agree": 3, "disagree": 0}, "mean_difference": -0.0267, "mean_absolute_difference_as_percent_of_the_mean_size": 1.3, "mean_absolute_difference_in_changes_between_members_as_percent_of_their_mean_size": 6.3}}}, {"quantity": "the threshold at 0 K of dissociative ionisation, in eV", "methods_and_checks": ["A threshold is the least energy that an electron has to bring for the parts at rest, with no barrier or resonance calculated, and a negative one means that the step gives out energy. Single points in PySCF, in a triple-zeta basis with diffuse functions (quadruple zeta for CCSD(T)), on ωB97X-D3(BJ) structures, with a shared spin–orbit shift and, unless the value is vertical, zero-point energy. A member may never have been made. Each ion has the lowest form that any start reached. Other isomers weren't searched for, and may lie lower. The check that follows covers only the members that are marked as within it. On 16 measured thresholds of dissociative ionisation (of halomethanes, three hydrides and three carbonyls), ωB97M-V is off by a mean of 0.25 eV (2.1%), which passes the limit of 3% that was set beforehand, as do its trends."], "members": [{"member": "e⁻ + SnBr2I → SnBr2⁺ + I + 2 e⁻", "ωB97M-V": 10.27, "PBE0-D3(BJ)": 10.38, "r²SCAN-D4": 10.39, "B2GP-PLYP-D3(BJ)": 10.35, "CCSD(T)": 10.31}, {"member": "e⁻ + SnBrI2 → SnBrI⁺ + I + 2 e⁻", "ωB97M-V": 9.92, "PBE0-D3(BJ)": 10.02, "r²SCAN-D4": 10.07, "B2GP-PLYP-D3(BJ)": 9.94, "CCSD(T)": 9.95}, {"member": "e⁻ + SnI3 → SnI2⁺ (rearranged) + I + 2 e⁻", "note": "SnI2⁺ has 1 new I–I contact at a bonding distance (3.15 Å). So this value isn't comparable with an intact ion's.", "ωB97M-V": 9.7, "PBE0-D3(BJ)": 9.78, "r²SCAN-D4": 9.83, "B2GP-PLYP-D3(BJ)": 9.68, "CCSD(T)": 9.7}], "agreement": {"margin": 0.05, "all methods": {"on_each_member's_sign": {"agree": 3, "disagree": 0}, "on_each_pair's_order": {"agree": 3, "disagree": 0}}, "PBE0-D3(BJ) against ωB97M-V": {"on_each_member's_sign": {"agree": 3, "disagree": 0}, "on_each_pair's_order": {"agree": 3, "disagree": 0}, "mean_difference": 0.0967, "mean_absolute_difference_as_percent_of_the_mean_size": 1.0, "mean_absolute_difference_in_changes_between_members_as_percent_of_their_mean_size": 5.3}, "r²SCAN-D4 against ωB97M-V": {"on_each_member's_sign": {"agree": 3, "disagree": 0}, "on_each_pair's_order": {"agree": 3, "disagree": 0}, "mean_difference": 0.133, "mean_absolute_difference_as_percent_of_the_mean_size": 1.3, "mean_absolute_difference_in_changes_between_members_as_percent_of_their_mean_size": 5.3}, "B2GP-PLYP-D3(BJ) against ωB97M-V": {"on_each_member's_sign": {"agree": 3, "disagree": 0}, "on_each_pair's_order": {"agree": 3, "disagree": 0}, "mean_difference": 0.0267, "mean_absolute_difference_as_percent_of_the_mean_size": 0.4, "mean_absolute_difference_in_changes_between_members_as_percent_of_their_mean_size": 17.5}, "CCSD(T) against ωB97M-V": {"on_each_member's_sign": {"agree": 3, "disagree": 0}, "on_each_pair's_order": {"agree": 3, "disagree": 0}, "mean_difference": 0.0233, "mean_absolute_difference_as_percent_of_the_mean_size": 0.2, "mean_absolute_difference_in_changes_between_members_as_percent_of_their_mean_size": 7.0}}}, {"quantity": "the threshold at 0 K of dissociative attachment, with the electron on what remains, in eV", "methods_and_checks": ["A threshold is the least energy that an electron has to bring for the parts at rest, with no barrier or resonance calculated, and a negative one means that the step gives out energy. Single points in PySCF, in a triple-zeta basis with diffuse functions (quadruple zeta for CCSD(T)), on ωB97X-D3(BJ) structures, with a shared spin–orbit shift and, unless the value is vertical, zero-point energy. A member may never have been made. Each ion has the lowest form that any start reached. Other isomers weren't searched for, and may lie lower. Thresholds of attachment aren't checked against measurements."], "members": [{"member": "e⁻ + SnBr2I → SnBr2⁻ + I", "ωB97M-V": -0.94, "PBE0-D3(BJ)": -0.73, "r²SCAN-D4": -0.74, "B2GP-PLYP-D3(BJ)": -0.81, "CCSD(T)": -0.95}, {"member": "e⁻ + SnBrI2 → SnBrI⁻ + I", "ωB97M-V": -0.96, "PBE0-D3(BJ)": -0.75, "r²SCAN-D4": -0.75, "B2GP-PLYP-D3(BJ)": -0.81, "CCSD(T)": -0.95}, {"member": "e⁻ + SnI3 → SnI2⁻ + I", "ωB97M-V": -0.99, "PBE0-D3(BJ)": -0.76, "r²SCAN-D4": -0.77, "B2GP-PLYP-D3(BJ)": -0.81, "CCSD(T)": -0.96}], "agreement": {"margin": 0.05, "all methods": {"on_each_member's_sign": {"agree": 3, "disagree": 0}, "on_each_pair's_order": {"agree": 0, "disagree": 0, "too_close_to_tell": 3}}, "PBE0-D3(BJ) against ωB97M-V": {"on_each_member's_sign": {"agree": 3, "disagree": 0}, "on_each_pair's_order": {"agree": 0, "disagree": 0, "too_close_to_tell": 3}, "mean_difference": 0.217, "mean_absolute_difference_as_percent_of_the_mean_size": 22.5, "mean_absolute_difference_in_changes_between_members_as_percent_of_their_mean_size": null}, "r²SCAN-D4 against ωB97M-V": {"on_each_member's_sign": {"agree": 3, "disagree": 0}, "on_each_pair's_order": {"agree": 0, "disagree": 0, "too_close_to_tell": 3}, "mean_difference": 0.21, "mean_absolute_difference_as_percent_of_the_mean_size": 21.8, "mean_absolute_difference_in_changes_between_members_as_percent_of_their_mean_size": null}, "B2GP-PLYP-D3(BJ) against ωB97M-V": {"on_each_member's_sign": {"agree": 3, "disagree": 0}, "on_each_pair's_order": {"agree": 0, "disagree": 0, "too_close_to_tell": 3}, "mean_difference": 0.153, "mean_absolute_difference_as_percent_of_the_mean_size": 15.9, "mean_absolute_difference_in_changes_between_members_as_percent_of_their_mean_size": null}, "CCSD(T) against ωB97M-V": {"on_each_member's_sign": {"agree": 3, "disagree": 0}, "on_each_pair's_order": {"agree": 0, "disagree": 0, "too_close_to_tell": 3}, "mean_difference": 0.01, "mean_absolute_difference_as_percent_of_the_mean_size": 1.7, "mean_absolute_difference_in_changes_between_members_as_percent_of_their_mean_size": null}}}]}